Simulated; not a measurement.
{"formula": "PbErCuSe3", "space_group": "Pnma", "property": "effective masses", "method": {"name": "r²SCAN without spin–orbit coupling or phonons, as the bare bands' conductivity masses, averaged over each edge's carriers at 300 K", "program": "Our DFT code and BoltzTraP2 26.3.1", "known_error": "Without spin–orbit coupling, masses in compounds of Tl, Pb, Bi, Po or At can be far off, and in our tests on two lead chalcogenides were about four times the measured ones or more."}, "notes": ["A carrier's mass is the harmonic mean over directions.", "The distance to the next band is the least at one k-point, among the states within 0.1 eV of the edge.", "Spin–orbit coupling on its heavy atoms can change the masses markedly.", "Real 4f levels, which are left out, can lie within the gap, and then take the place of a band edge.", "Coordinates of k are in the reciprocal axes of the conventional cell.", "The remaining notes are on the crystal's structure and ground state.", "Er is calculated as trivalent, with its 4f electrons held in the core, so their moment and levels are left out. Its PAW file is pslibrary's, regenerated with an added f projector that was set by agreement with VASP.", "r²SCAN puts Cu's and Ag's filled d levels too high, so such a compound's gap is typically 0.6 to 1.1 eV too narrow, and can close.", "With spin–orbit coupling a gap in r²SCAN is usually too narrow, so it needn't be nearer the real one than the gap without.", "The ground state's values with spin–orbit coupling are our DFT code's without it, plus the changes that VASP finds in r²SCAN, since our DFT code can't add it with our PAW files that hold 4f electrons in the core."], "caution": "The crystal's structure or ground state is in some doubt; see the notes after the results.", "values": {"electron_mass_mₑ": 0.59, "electron_masses_by_direction_mₑ": {"along b": 0.45, "along c": 0.48, "along a": 1.2}, "electron_density_of_states_mass_mₑ": 2.4, "effective_density_of_conduction_states_at_300_K_per_cm3": 9.1e+19, "conduction_bottom_at": "near k = (0, 0.36, 0)", "distance_to_the_next_conduction_band_eV": 0.0, "hole_mass_mₑ": 0.87, "hole_masses_by_direction_mₑ": {"along b": 0.42, "along a": 1.5, "along c": 2.2}, "hole_density_of_states_mass_mₑ": 1.1, "effective_density_of_valence_states_at_300_K_per_cm3": 3e+19, "valence_top_at": "Γ", "distance_to_the_next_valence_band_eV": 0.0}, "structure": {"cell": {"a": 10.526, "b": 4.032, "c": 13.541}, "sites": [["Pb", "4c", 0.2242, 0.25, 0.0042], ["Er", "4c", 0.4803, 0.25, 0.2436], ["Cu", "4c", 0.2633, 0.25, 0.721], ["Se", "4c", 0.0854, 0.25, 0.6078], ["Se", "4c", 0.2338, 0.25, 0.3288], ["Se", "4c", 0.4537, 0.25, 0.6159]], "relaxed_in": "r²SCAN", "starting_structure": "a calculated one from the Materials Project"}, "ground_state": {"method": "r²SCAN", "program": "our DFT code", "energy_above_hull_meV_per_atom": 0, "magnetic_order_without_4f_moments": "none"}, "notes_on_the_results": {"notes": ["The interpolation failed our checks on a uniform k-mesh of 96 points, so these masses are from one of 240, with any finer points near the band edges.", "The remaining notes are on the crystal's structure and ground state.", "The ground state's band edges weren't searched for again with spin–orbit coupling, so its gap with that may be too wide."]}, "run_times": {"this_property": ["Our DFT code, r²SCAN single point with band energies, 14 runs (24 atoms, 20 k-points): from 16 s (bands at 28 k-points) to 84 s (bands at 320 k-points) on 16 vCPUs, summing to 15 min.", "Our DFT code, r²SCAN single point with band energies, 2 runs (24 atoms, 20 k-points, bands at 1 k-point): 21 to 29 s each on 4 vCPUs (AMD EPYC).", "BoltzTraP2, band interpolation and Boltzmann transport (24 atoms, 12 bands, 658 irreducible k-points): 17 s on 4 vCPUs (AMD EPYC).", "BoltzTraP2, band interpolation and Boltzmann transport (24 atoms, 12 bands, 1,797 irreducible k-points): 41 s on 32 vCPUs (AMD EPYC).", "Together these used 4.4 vCPU-hours."]}}